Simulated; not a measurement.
{"formula": "La6Ir3Cu", "space_group": "P2_1/m", "property": "Bader charges", "method": {"name": "r²SCAN, with Bader's analysis of the density", "program": "our DFT code", "known_error": "In our tests on over 100 crystals, our DFT code's and VASP's mean charges of an element differed by 0.01 e in the median, and by about 0.3 e at most, in perchlorates, where our DFT code's match a calculation with all the electrons."}, "notes": ["Sites are numbered by element in the order of the structure's list, and are given only where an element's atoms differ by 0.05 e or more.", "A Bader charge is not an oxidation state: in a salt it's usually smaller, and in an alloy it also counts how the atoms share the space.", "Our own script averages the atoms' charges, and gives any maximum of the density on a bond between two like atoms of a non-metal or metalloid to those atoms.", "Electrons between the atoms, as in an electride, count as an atom's unless the density has a maximum there.", "The values leave out spin–orbit coupling."], "structure": {"cell": {"a": 12.13, "b": 4.251, "c": 12.285, "beta": 110.34}, "sites": [["La", "2e", 0.0486, 0.25, 0.3864], ["La", "2e", 0.2372, 0.25, 0.7766], ["La", "2e", 0.4075, 0.25, 0.5684], ["La", "2e", 0.4421, 0.25, 0.1023], ["La", "2e", 0.74, 0.25, 0.7314], ["La", "2e", 0.9054, 0.25, 0.0569], ["Ir", "2e", -0.0029, 0.25, 0.7864], ["Ir", "2e", 0.4215, 0.25, 0.3385], ["Ir", "2e", 0.6696, 0.25, 0.0571], ["Cu", "2e", 0.8007, 0.25, 0.4386]], "relaxed_in": "r²SCAN", "starting_structure": "a calculated one from the Alexandria database"}, "values": {"mean_charges_e": {"La": 1.24, "Ir": -2.05, "Cu": -1.31}, "charges_of_unlike_sites_e": {"La1": 1.25, "La2": 1.26, "La3": 1.25, "La4": 1.32, "La5": 1.24, "La6": 1.15, "Ir1": -2.11, "Ir2": -2.03, "Ir3": -2.01}, "mean_basin_volumes_Å3": {"La": 26.6, "Ir": 35.3, "Cu": 31.8}}, "ground_state": {"method": "r²SCAN", "program": "our DFT code", "energy_above_hull_meV_per_atom": 28, "magnetic_order": "none"}, "run_times": {"this_property": ["Our DFT code, r²SCAN single point with Bader charges (20 atoms, 144 k-points): 77 s on 16 vCPUs (Intel Xeon)."]}}